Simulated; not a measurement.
{"formula": "Na3Tl3HgCl8", "space_group": "R-3m", "property": "relaxed structure and formation energy", "method": {"name": "r²SCAN+rVV10", "program": "our DFT code"}, "notes": ["A learned potential took the relaxation's first steps, and DFT finished it. No distortion of lower symmetry was looked for, except any that an order of spins or orbitals brings, so the crystal may be unstable against one.", "The values with spin–orbit coupling rest on a further run, with no atom moved. All the others leave it out. In our tests on six compounds, our DFT code and VASP differed by 0.01 eV per atom on average in the coupling's effect on the formation energy.", "The hull is built from a list of measured and predicted phases of these elements, in the same method. Most of those were relaxed by a learned potential and then loosely by DFT, which in a few left the potential's cell as it was.", "Without spin–orbit coupling, which lowers free atoms of Tl, Pb, Bi and Po, the cohesive energy is too high.", "A label such as Cl1 counts that element's sites, in the structure's order.", "The formation energy is relative to bcc Na, hcp Tl, solid Hg and Cl₂ molecules.", "Our list of phases has no other structure of this formula, so none was compared.", "Without spin–orbit coupling, the gap in r²SCAN+rVV10 of a halide of Tl or Pb is typically about 10% too narrow."], "structure": {"cell": {"a": 8.053, "c": 22.14}, "sites": [["Na", "9d", 0.5, 0, 0.5], ["Tl", "9e", 0.5, 0, 0], ["Hg", "3b", 0, 0, 0.5], ["Cl", "6c", 0, 0, 0.2361], ["Cl", "18h", 0.1612, 0.8388, 0.5677]], "relaxed_in": "r²SCAN+rVV10", "before_relaxation": {"source": "a calculated one from the Alexandria database", "space_group": "R-3m", "cell": {"a": 8.321, "c": 22.28}, "sites": [["Na", "9d", 0.5, 0, 0.5], ["Tl", "9e", 0.5, 0, 0], ["Hg", "3b", 0, 0, 0.5], ["Cl", "6c", 0, 0, 0.2369], ["Cl", "18h", 0.1591, 0.8409, 0.5676]]}}, "values": {"formation_energy_eV_per_atom": -1.482, "energy_above_hull_meV_per_atom": 43, "cohesive_energy_eV_per_atom": 2.93, "band_gap_eV": 2.81, "gap_is_direct": false, "least_direct_gap_eV": 2.98, "density_g_per_cm3": 4.67, "volume_Å3_per_atom": 27.63, "magnetic_order": "none", "formation_energy_with_spin_orbit_eV_per_atom": -1.444, "band_gap_with_spin_orbit_eV": 2.81, "least_direct_gap_with_spin_orbit_eV": 2.97, "dimensions_of_bonding": 3, "is_polar": false, "nearest_neighbours_Å": {"Hg–Cl": 2.7, "Na–Cl": 2.79, "Tl–Cl": 3.17}, "neighbours": {"Na": "6 Cl (2 at 2.79 and 4 at 2.80 Å) [NaCl₆ octahedron, angles 84 to 96°]", "Tl": "6 Cl at 3.17 Å [TlCl₆ octahedron, angles 76 to 104°]", "Hg": "6 Cl at 2.70 Å [HgCl₆ octahedron]", "Cl1": "3 Na at 2.79 Å and 3 Tl at 3.17 Å", "Cl2": "1 Hg at 2.70 Å, 2 Na at 2.80 Å and 2 Tl at 3.17 Å"}, "lowest_mixture_of_other_formulas": [{"formula": "Tl4HgCl6", "space_group": "P4/mnc", "share_of_atoms": 0.489, "formation_energy_eV_per_atom": -1.131, "structure_is_by_analogy": true}, {"formula": "NaCl", "space_group": "Fm-3m", "share_of_atoms": 0.4, "formation_energy_eV_per_atom": -2.147, "structure_is_from": "the Materials Project"}, {"formula": "TlHgCl3", "space_group": "Pnma", "share_of_atoms": 0.111, "formation_energy_eV_per_atom": -1.022, "structure_is_from": "the Materials Project"}], "energy_above_that_mixture_meV_per_atom": 43}, "notes_on_the_results": {"notes": ["Through its 6 Cl, Na shares edges with 4 Na, 4 Tl and 2 Hg, and corners with 6 Tl. Through its 6 Cl, Tl shares edges with 4 Na, 4 Tl and 2 Hg, and corners with 6 Na. Through its 6 Cl, Hg shares edges with 6 Na and 6 Tl.", "No moments survive from a start with parallel spins.", "The band gap is indirect, from the zone-boundary point k = (0, 0, 1.5) to Γ. The least direct gap lies at the zone-boundary point k = (0, 0, 1.5). Here k is in the reciprocal axes of the conventional cell."], "on_the_method": {"known_error": "On compounds with a large volume per atom in our tests, it missed measured formation enthalpies by 0.06 eV per atom and volumes by 1.7% on average. Its competing phases and elements may have used any of our builds. Put on one zero, their energies agreed within 0.13 meV per atom in nine of ten, but about one magnetic run in fifty ended in another state."}}, "run_times": {"relaxation_and_ground_state": ["The learned potential PET-MAD, first guess at the structure, which DFT may not use (15 atoms): 17 s on 4 vCPUs (AMD EPYC).", "Our DFT code, r²SCAN+rVV10 single point, 2 runs (15 atoms): 5 s (16 k-points) and 6 s (25 k-points, spin-polarised) on 4 vCPUs (AMD EPYC).", "Our DFT code, r²SCAN+rVV10 relaxation, 2 runs (15 atoms): 9 s (100 k-points, 2 steps) and 10 s (25 k-points, 6 steps) on 16 vCPUs (Intel Xeon).", "Our DFT code, r²SCAN+rVV10 single point with band energies, 2 runs (15 atoms, 25 k-points): 7 s (bands at 24 k-points) and 8 s (bands at 35 k-points) on 16 vCPUs (Intel Xeon).", "Our DFT code, r²SCAN+rVV10+SOC single point with band energies (15 atoms, 16 k-points, bands at 10 k-points): 20 s on 16 vCPUs (Intel Xeon).", "Together these used 16 vCPU-minutes."]}}